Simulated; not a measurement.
{"formula": "Y2MnNi3Ge4", "space_group": "P-4m2", "property": "magnetic ground state among collinear orders", "method": {"name": "r²SCAN", "program": "dft", "known_error": "On metals of V to Ni other than oxides and halides in our tests, it told rightly whether a magnet has a net moment or is an antiferromagnet in 82 of 96, made strong magnets' net moments 14% too large on average, and gave moments to 13 of 22 that have no magnetic order. Its competing phases and elements may have used any of our builds. Put on one zero, their energies agreed within 0.13 meV per atom in nine of ten, but about one magnetic run in fifty ended in another state."}, "notes": ["The moments are spins alone, and a site's is that within a sphere whose radius is about 0.4 of its atom's shortest bond.", "A label such as Ni2 counts that element's sites, in the structure's order.", "Plain r²SCAN's moments in the antiferromagnetic metals that we tested were about right where the measured ones are large, but 1 to 2 μB too high where those are about 2 μB or less. Plain r²SCAN also gives moments, small or large, to many metals that have no magnetic order."], "caution": "Some of these results are doubtful; see the notes after them.", "structure": {"cell": {"a": 4.008, "c": 10.12}, "sites": [["Y", "2g", 0, 0.5, 0.2589], ["Mn", "1a", 0, 0, 0], ["Ni", "1b", 0.5, 0.5, 0], ["Ni", "2g", 0, 0.5, 0.6235], ["Ge", "1c", 0.5, 0.5, 0.5], ["Ge", "1d", 0, 0, 0.5], ["Ge", "2g", 0, 0.5, 0.8548]], "relaxed_in": "r²SCAN", "starting_structure": "a calculated one from the Alexandria database"}, "values": {"magnetic_order": "antiferromagnetic", "kind_of_order_is_decided_in_this_method": true, "net_moment_μB_per_formula_unit": 0.0, "site_moments_μB": {"Mn": [3.53, -3.53], "Ni2": [0.06, -0.06, 0.0], "Ge3": [0.06, -0.06, 0.0]}, "list_of_orders": [{"order": "the ground state's order (spins opposed in half of the Mn–Mn pairs at 4.03 Å and all at 10.01 Å)", "energy_meV_per_magnetic_atom": -32}, {"order": "spins opposed in half of the Mn–Mn pairs at 4.03 Å and none at 10.01 Å", "energy_meV_per_magnetic_atom": -19.9}, {"order": "spins opposed in half of the Mn–Mn pairs at 4.03 Å and half at 10.01 Å", "energy_meV_per_magnetic_atom": -18.4}, {"order": "spins opposed in none of the Mn–Mn pairs at 4.03 Å and all at 10.01 Å", "energy_meV_per_magnetic_atom": -4.9}, {"order": "parallel spins", "energy_meV_per_magnetic_atom": 0}, {"order": "spins opposed in all of the Mn–Mn pairs at 4.03 Å and none at 10.01 Å", "energy_meV_per_magnetic_atom": 110}]}, "ground_state": {"method": "r²SCAN", "program": "dft", "energy_above_hull_meV_per_atom": 1}, "notes_on_the_results": {"notes": ["By their coarse meshes of k-points, the list's energies can be several meV off.", "Spins are opposed in half of the Mn–Mn pairs at 4.01 Å and in all at 5.67 Å. The spins form alternating (101) layers, 3.7 Å apart.", "This is the lowest state found from seven collinear starts. The list's distances and energies, per Mn, are from rougher runs with fewer k-points, on the structure relaxed from parallel spins. With the two compared states relaxed and with the full k-points, this state lies 41 meV per Mn below parallel spins. The list leaves out further states, from +121 up.", "In its magnetic order, a distortion shifts atoms by up to 0.01 Å, which is averaged out in the structure that is given."]}}